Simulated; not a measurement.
{"formula": "Bi5S8", "space_group": "F-43m", "property": "orbital make-up of the electronic states", "method": {"name": "r²SCAN+rVV10, with Löwdin's projections of the states", "program": "our DFT code", "known_error": "In our tests on 61 crystals, our DFT code and VASP agreed within 0.05 eV on a centre and 1 point on a share nine times in ten, but another choice of orbitals often changes a share by 10 to 60% of itself, and typically moves a centre by 0.1 eV, or by 0.3 for an early metal's d and 0.7 for a metal's p."}, "notes": ["Our DFT code projects the states on free atoms' orbitals, made orthogonal by Löwdin's method, and our own script averages over energy, so counts and shares are approximate.", "A shell's centre is the mean energy of the middle 80% of its filled states, over all its element's atoms, and its marks are the means around their 10% and 90% points. Its count includes its share of the bonds, so a formally empty shell has one too.", "Energies are from the Fermi level, and states are counted down to −17 eV. A shell may have gaps between its marks, so its centre is a mean and needn't be a level. Weight in a distant band can pull a mark far out, and the centre too.", "Densities of states are of both spins, and are converged to about 5%, except beside narrow peaks and in dips. Those at the Fermi level are averaged over about 0.1 eV, so beside a steep edge they take in its tail.", "The rest of the states lies in shells that aren't named, such as most elements' outer s, or in no orbital, as between the atoms.", "These states are calculated without spin–orbit coupling, which would split Bi 6p."], "caution": "The crystal's structure or ground state is in some doubt; see the notes after the results.", "values": {"filled_shells": {"Bi 6s": {"electrons_per_atom": 1.9, "centre_eV": -10.08, "lower_mark_eV": -13.8, "upper_mark_eV": -3.1}, "Bi 6p": {"electrons_per_atom": 2.2, "centre_eV": null, "lower_mark_eV": null, "upper_mark_eV": -2.0}, "S 3p": {"electrons_per_atom": 4.6, "centre_eV": -2.21, "lower_mark_eV": -4.9, "upper_mark_eV": -0.6}}, "states_at_the_fermi_level_per_eV_per_atom": 0.24, "mean_states_per_eV_per_atom_in_ranges_from_the_fermi_level": {"−1.5 to 0 eV": 0.86, "−0.3 to 0 eV": 0.37, "0 to 0.3 eV": 0.25, "0 to 1.5 eV": 0.051}, "shares_at_the_fermi_level_percent": {"S 3p": 77, "Bi 6s": 17, "Bi 6p": 3, "the rest": 3}, "states_at_the_fermi_level_per_eV_per_atom_of_its_element": {"Bi 6s": 0.11, "Bi 6p": 0.017, "S 3p": 0.31}}, "structure": {"cell": {"a": 11.56}, "sites": [["Bi", "4a", 0, 0, 0], ["Bi", "16e", 0.3828, 0.3828, 0.3828], ["S", "16e", 0.1293, 0.1293, 0.1293], ["S", "16e", 0.6178, 0.6178, 0.6178]], "relaxed_in": "r²SCAN+rVV10", "starting_structure": "a calculated one from the Alexandria database"}, "ground_state": {"method": "r²SCAN+rVV10", "program": "our DFT code", "energy_above_hull_meV_per_atom": 138, "magnetic_order": "ferromagnetic", "kind_of_order_is_decided_in_this_method": false}, "notes_on_the_results": {"notes": ["Part of Bi 6p lies far down, among the s bands, which pull its lower mark down to −12.4 eV, and can pull its centre too, which comes out at −4.41 eV, so neither is given as a value.", "Within 1.5 eV of the Fermi level the density of states, per eV and atom and averaged over about 0.1 eV, is highest (2.03) at −1.25 eV. It stays above half of that from −1.48 to −1.12 eV. Within 1.5 eV of the Fermi level it is lowest (0.000) at +1.15 eV.", "The remaining notes are on the crystal's structure and ground state.", "The magnetic order is undecided, since no order with opposed spins was tried. DFT often gives a metal weak moments that the real one lacks, so this one's may not be real."]}, "run_times": {"this_property": ["Our DFT code, r²SCAN+rVV10 single point with density of states (13 atoms, 6×6×6 k-mesh, 10×10×10 k-mesh for the density of states, spin-polarised): 57 s on 16 vCPUs (AMD EPYC)."]}}